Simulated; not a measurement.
{"formula": "Ag3Au12Zn", "space_group": "P4/mmm", "property": "optical response and colour of a metal", "method": {"name": "r²SCAN", "program": "dft", "known_error": "In our tests on 21 metals, its reflectance near 633 nm missed the measured one by 4 percentage points in the median, but by 19 to 28 in copper, TiN and AuAl₂, and in an earlier test by 38 in VN."}, "notes": ["The spectrum is that of independent particles, without local fields or spin–orbit coupling. The free electrons' damping isn't calculated, but taken as 0.1 eV. The transitions between bands are smeared by 0.1 eV, and their lifetimes, which would smooth peaks and dips, are left out.", "A reflectance is a flat surface's at normal incidence, and the colour is that of its mirror reflection in daylight. They and ε are means over polarisations. The film is free-standing and has that mean ε, and the sunlight is AM1.5G. The sphere is far smaller than the wavelength, and a value for a range is a mean over photon energy. The dip is the lowest clear local minimum from 390 to 750 nm, and its place is only rough.", "r²SCAN puts the filled d bands of Au too high, so any transitions from them begin too low, in a true metal by some tenths of an eV.", "The lowest plasmon is taken as the first energy at which ε₁ rises through zero with an ε₂ under 2, or under 5 if that zero is sharp."], "structure": {"cell": {"a": 4.097, "c": 16.43}, "sites": [["Ag", "1a", 0, 0, 0], ["Ag", "2g", 0, 0, 0.2519], ["Au", "1c", 0.5, 0.5, 0], ["Au", "1d", 0.5, 0.5, 0.5], ["Au", "2h", 0.5, 0.5, 0.2528], ["Au", "4i", 0, 0.5, 0.1262], ["Au", "4i", 0, 0.5, 0.3796], ["Zn", "1b", 0, 0, 0.5]], "relaxed_in": "r²SCAN", "starting_structure": "a calculated one from the Alexandria database"}, "values": {"unscreened_plasma_energy_of_free_electrons_eV": 7.56, "least_unscreened_plasma_energy_over_polarisations_eV": 7.45, "polarisation_of_plasmon_and_onset": "none, as they are those of the mean ε", "lowest_plasmon_eV": null, "interband_onset_eV": null, "reflectance_percent": {"450 nm": 41, "550 nm": 76, "633 nm": 90, "650 nm": 91}, "permittivity_at_633_nm": {"ε1": -14, "ε2": 2.9}, "dip_in_reflectance": {"wavelength_nm": 460, "reflectance_percent": 40}, "interband_ε2": {"0.5 eV": 85, "0.75 eV": 23, "1 eV": 10, "1.25 eV": 5.9, "1.5 eV": 4.0, "2 eV": 2.0, "3 eV": 8.2, "5 eV": 4.3}, "plasmonic_quality_−ε1/ε2_at_633_nm": 4.8, "colour_CIELAB": {"L*": 89, "a*": 6, "b*": 31, "C*": 32}, "sunlight_absorbed_by_an_opaque_piece_percent": 19, "daylight_through_a_10_nm_film_percent": 60, "width_of_hyperbolic_range_eV": 0.0, "absorption_of_a_small_sphere_in_water_um2_per_um3": {"400 to 700 nm": 32, "700 to 1350 nm": 0.97}, "mean_interband_ε2_from_800_to_2500_nm": 18}, "ground_state": {"method": "r²SCAN", "program": "dft", "energy_above_hull_meV_per_atom": 6, "magnetic_order": "none"}, "notes_on_the_results": {"notes": ["The free electrons' plasma energy is 7.56 eV (7.6 across c and 7.4 along c). The mean ε₁ first rises through zero at 5.52 eV, but with an ε₂ of 4.0 that is too damped to count as a plasmon. With such a loss a zero counts only if its width is under a fifth of its energy, and this one's width is more than that energy. The mean ε has no plasmon up to 24 eV.", "Up to 8 eV, the mean ε₂ of the transitions between bands has a local peak of 8.3 at 3.1 eV. It is already over 1 at 0.3 eV, the lowest energy that is looked at, so no onset is given.", "Between 0.5 and 5 eV, a small sphere of it in water absorbs with its most prominent peak at 2.37 eV, where its cross-section for each volume is 64 μm² per μm³ and ε is −4.4 + 3.8i. By 5 eV that cross-section has risen further, to 84. The sphere's plasmon needs ε₁ near −3.5 and a small ε₂.", "From 5.50 eV to 5.59 eV, ε₁ is negative for one polarisation and positive for another. But to count as hyperbolic it has to be larger in size than ε₂ in both, and no such range is 0.05 eV wide. Within that stretch it comes nearest at 5.54 eV, where ε is 0.05 + 4.0i across c and −0.06 + 3.9i along c."]}, "run_times": {"this_property": ["r²SCAN single point with independent-particle optics (16 atoms, 256 k-points, 128-point k-mesh for the optics, 238 bands, k·p interpolation between the k-points): 5.8 min on 4 vCPUs (Intel Xeon)."]}}